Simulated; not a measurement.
{"formula": "MgNbCo2", "space_group": "Fm-3m", "property": "orbital make-up of the electronic states", "method": {"name": "r²SCAN, with Löwdin's projections of the states", "program": "our DFT code", "known_error": "In our tests on 61 crystals, our DFT code and VASP agreed within 0.05 eV on a centre and 1 point on a share nine times in ten, but another choice of orbitals often changes a share by 10 to 60% of itself, and typically moves a centre by 0.1 eV, or by 0.3 for an early metal's d and 0.7 for a metal's p."}, "notes": ["Our DFT code projects the states on free atoms' orbitals, made orthogonal by Löwdin's method, and our own script averages over energy, so counts and shares are approximate.", "A shell's centre is the mean energy of the middle 80% of its filled states, over all its element's atoms, and its marks are the means around their 10% and 90% points. Its count includes its share of the bonds, so a formally empty shell has one too.", "Energies are from the Fermi level, and states are counted down to −12 eV, or −17 for Nb 4d. A shell may have gaps between its marks, so its centre is a mean and needn't be a level. Weight in a distant band can pull a mark far out, and the centre too.", "Densities of states are of both spins, and are converged to about 5%, except beside narrow peaks and in dips. Those at the Fermi level are averaged over about 0.1 eV, so beside a steep edge they take in its tail.", "The rest of the states lies in shells that aren't named, such as most elements' outer s, or in no orbital, as between the atoms. Most metals' empty p shells aren't projected on, so their neighbours' counts and shares take in part of that weight.", "The remaining notes are on the crystal's structure and ground state.", "r²SCAN puts the magnetic metals Cr, Fe and Co too low in energy beside many of their compounds, so one that has been made can seem unstable, most of all where that element is among its competing phases.", "r²SCAN can give a metal moments that are too large, or that the real one lacks, and can choose the wrong order."], "caution": "The crystal's structure or ground state is in some doubt; see the notes after the results.", "values": {"filled_shells": {"Nb 4d": {"electrons_per_atom": 4.7, "centre_eV": -2.73, "lower_mark_eV": -4.5, "upper_mark_eV": -1.1}, "Co 3d": {"electrons_per_atom": 7.8, "centre_eV": -2.43, "lower_mark_eV": -3.9, "upper_mark_eV": -1.3}}, "states_at_the_fermi_level_per_eV_per_atom": 0.35, "mean_states_per_eV_per_atom_in_ranges_from_the_fermi_level": {"−1.5 to 0 eV": 0.67, "−0.3 to 0 eV": 0.31, "0 to 0.3 eV": 0.51, "0 to 1.5 eV": 0.76}, "shares_at_the_fermi_level_percent": {"Co 3d": 39, "Nb 4d": 34, "the rest": 27}, "states_at_the_fermi_level_per_eV_per_atom_of_its_element": {"Nb 4d": 0.47, "Co 3d": 0.27}}, "structure": {"cell": {"a": 6.064}, "sites": [["Mg", "4a", 0, 0, 0], ["Nb", "4b", 0.5, 0.5, 0.5], ["Co", "8c", 0.25, 0.25, 0.25]], "relaxed_in": "r²SCAN", "starting_structure": "a calculated one from the Alexandria database"}, "ground_state": {"method": "r²SCAN", "program": "our DFT code", "energy_above_hull_meV_per_atom": 12, "magnetic_order": "antiferromagnetic"}, "notes_on_the_results": {"notes": ["Within 1.5 eV of the Fermi level the density of states, per eV and atom and averaged over about 0.1 eV, is highest (2.24) at the lower end of that range. Within 1.5 eV of the Fermi level it is lowest (0.31) at −0.25 eV.", "The remaining notes are on the crystal's structure and ground state.", "In its magnetic order, a distortion strains the crystal by up to 2.2%, which is averaged out in the structure that is given."]}, "run_times": {"this_property": ["Our DFT code, r²SCAN single point with density of states (8 atoms, 384 k-points, 2,475-point k-mesh for the density of states, spin-polarised): 29 s on 16 vCPUs (AMD EPYC)."]}}